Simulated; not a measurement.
{"formula": "HfP2S6", "space_group": "P4_2/m", "property": "elastic stiffness", "method": {"name": "r²SCAN, from the stresses under strains of about 1% with the atoms relaxed, at 0 K", "program": "dft", "known_error": "In our tests of r²SCAN on semiconductors and insulators without moments, the bulk modulus was typically 6% from the measured one (167 crystals), and the shear modulus 4%, mostly too high (57)."}, "notes": ["The constants are the independent ones, in Voigt's notation, with x along a and y in the plane of a and b.", "The first three moduli are a polycrystal's, as Hill's means of Reuss's and Voigt's bounds, and they give the sound speeds and the Debye temperature. The hydrostatic bulk modulus is a single crystal's, in the limit of zero pressure. The minimum conductivity is Cahill's estimate of what vibrations alone would carry in the same solid fully disordered, at high temperature, and isn't the crystal's.", "An elastically stable crystal can still have unstable vibrations.", "The values leave out spin–orbit coupling.", "The remaining notes are on the crystal's structure and ground state.", "The gap in r²SCAN is typically 20 to 30% too narrow, by our tests."], "caution": "Some of these results are doubtful; see the notes after them.", "values": {"bulk_modulus_GPa": 25.9, "shear_modulus_GPa": 14.9, "young_modulus_GPa": 37.5, "poisson_ratio": 0.26, "elastically_stable": true, "elastic_constants_GPa": {"C11": 46.8, "C12": 1.9, "C13": 14.9, "C33": 98.9, "C44": 13.9, "C66": 5.6, "C16": -0.5}, "density_g_per_cm3": 3.28, "hydrostatic_bulk_modulus_GPa": 23.4, "bulk_modulus_bounds_GPa": [23.4, 28.4], "shear_modulus_bounds_GPa": [12.4, 17.4], "universal_anisotropy_index": 2.2, "bulk_over_shear_modulus": 1.74, "young_moduli_along_x_y_z_GPa": [44.5, 44.5, 89.8], "linear_compressibilities_along_x_y_z_per_TPa": [19.2, 19.2, 4.32], "longitudinal_sound_speed_km_per_s": 3.73, "transverse_sound_speed_km_per_s": 2.13, "mean_sound_speed_km_per_s": 2.37, "debye_temperature_K": 243, "minimum_lattice_thermal_conductivity_W_per_m_K": 0.53}, "structure": {"cell": {"a": 6.779, "c": 9.53}, "sites": [["Hf", "2e", 0, 0, 0.25], ["P", "4j", 0.0545, 0.3421, 0], ["S", "4j", 0.1816, 0.8424, 0], ["S", "8k", 0.2057, 0.3045, 0.1798]], "relaxed_in": "r²SCAN", "starting_structure": "a guess, made by putting other elements into another crystal's structure, and relaxing or resizing it with learned potentials"}, "ground_state": {"method": "r²SCAN", "program": "dft", "energy_above_hull_meV_per_atom": 25, "magnetic_order": "none"}, "notes_on_the_results": {"notes": ["The crystal is so anisotropic that its polycrystal's shear modulus, and what follows from that, is only a rough guide.", "The remaining notes are on the crystal's structure and ground state.", "The crystal lies 25 meV per atom above another structure of this formula, one from the Materials Project in space group Fdd2."]}, "run_times": {"this_property": ["r²SCAN relaxation in a fixed cell for the elastic constants, 5 runs (18 atoms, 54 k-points): from 9 s (5 steps) to 36 s (6 steps) on 16 vCPUs, summing to 1.9 min."]}}